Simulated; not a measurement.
{"material": "amorphous Si₄₀Se₅₂Te₈", "nominal_atomic_percent": {"Se": 52.0, "Si": 40.0, "Te": 8.0}, "how_its_cells_were_made": "A learned potential (a NEP) cooled 6 melts of about 100 atoms (starting temperature 1200 K) at 0.7 K/ps, under 0.3 GPa, and another, PET-MAD, annealed them. VASP, in r²SCAN+rVV10 without spin, then relaxed each glass's atoms and volume at 0 K. The melts were cooled under a load, which was chosen to bring six trial glasses near their measured densities. So fast a quench leaves more disorder than a real glass has, and the composition may really crystallise or unmix.", "cell": "Number 6 of 6. One cell's values scatter about the glass's.", "atoms_in_the_cell": {"Se": 52, "Si": 40, "Te": 8}, "structure": {"method": "A learned potential's quench, last relaxed in r²SCAN+rVV10 by our DFT code.", "cubic_cell_side_angstrom": 14.734, "positions_angstrom": {"Se": [[9.94, 11.47, 9.71], [5.31, 4.41, 5.14], [7.17, 2.76, 2.31], [2.95, 11.19, 1.26], [7.5, 13.84, 8.26], [1.19, 5.43, 3.4], [12.32, 5.73, 4.47], [4.15, 7.75, 0.29], [9.92, 11.45, 3.14], [12.12, 14.13, 3.57], [12.96, 13.03, 14.5], [11.47, 2.89, 2.31], [0.81, 0.2, 12.91], [0.69, 6.88, 10.12], [6.56, 4.73, 11.35], [9.07, 7.59, 3.39], [3.34, 8.57, 3.78], [14.55, 9.77, 14.11], [5.41, 1.2, 11.43], [4.13, 12.81, 12.17], [11.52, 6.32, 0.61], [10.17, 4.66, 12.05], [11.57, 6.54, 9.06], [2.52, 3.53, 11.06], [4.27, 8.47, 7.84], [13.52, 10.35, 10.01], [2.31, 10.01, 10.42], [0.99, 3.86, 7.94], [9.71, 0.66, 5.59], [7.69, 2.88, 7.62], [7.89, 13.2, 12.1], [3.7, 2.13, 2.7], [13.85, 0.35, 6.92], [8.11, 1.94, 13.54], [13.76, 8.54, 2.66], [9.43, 9.35, 0.39], [0.35, 2.72, 0.97], [0.64, 11.3, 4.53], [4.68, 5.11, 8.5], [4.03, 1.77, 7.71], [13.53, 4.14, 11.15], [8.6, 7.75, 11.41], [6.15, 10.84, 9.81], [0.92, 14.02, 1.94], [4.7, 3.54, 14.27], [6.46, 10.25, 13.62], [6.43, 10.18, 2.8], [12.35, 7.69, 12.23], [4.71, 11.89, 5.88], [12.01, 1.73, 13.55], [8.08, 10.09, 6.17], [4.7, 7.65, 11.49]], "Si": [[2.71, 8.95, 1.62], [3.37, 10.4, 6.89], [13.27, 6.38, 10.61], [9.88, 11.22, 5.43], [14.3, 6.87, 4.14], [0.57, 13.36, 14.52], [13.43, 14.46, 1.77], [6.23, 2.94, 12.67], [0.74, 4.57, 10.08], [1.52, 11.26, 14.22], [0.54, 8.28, 0.98], [8.61, 9.69, 2.52], [4.51, 9.28, 9.92], [1.85, 9.51, 5.29], [4.52, 9.15, 13.24], [3.03, 10.88, 12.51], [13.65, 11.32, 6.08], [6.15, 11.73, 11.94], [11.86, 11.68, 11.1], [13.24, 14.72, 12.74], [2.01, 11.52, 8.53], [9.5, 7.22, 1.19], [9.76, 13.44, 8.62], [7.72, 0.76, 6.7], [14.62, 4.85, 1.62], [5.59, 2.52, 3.94], [5.52, 3.44, 7.19], [5.35, 2.04, 1.12], [12.72, 13.45, 5.77], [10.44, 13.34, 6.37], [6.7, 0.19, 13.05], [14.4, 11.53, 8.29], [8.23, 5.76, 12.53], [14.32, 13.82, 8.82], [3.07, 3.52, 8.82], [12.97, 1.89, 0.92], [10.59, 6.71, 11.13], [12.35, 5.02, 2.28], [12.64, 13.9, 10.57], [6.85, 11.6, 4.73]], "Te": [[5.8, 0.34, 5.15], [2.13, 13.91, 9.24], [10.74, 0.66, 9.9], [7.57, 5.88, 0.2], [0.52, 6.18, 14.35], [0.41, 7.71, 6.36], [5.48, 14.35, 0.45], [11.78, 9.66, 6.09]]}}, "density": {"method": "The volume that VASP's r²SCAN+rVV10 gave after the learned potential's quench.", "known_error": "It was about 4% under the measured density in 32 chalcogenide glasses and films.", "g_per_cm3": 3.24}, "thermal_conductivity": {"method": "Calculated by the harmonic theory of Allen and Feldman, in r²SCAN+rVV10 without spin, by our plane-wave PAW DFT code. That relaxed the cell's atoms again at its volume, to 0.003 eV/Å, and found its force constants by perturbation theory, at 300 eV and Γ. They were interpolated to 4×4×4 wavevectors, with the long-ranged forces of the Born charges. A mode's diffusivity sums its couplings to the others by the heat flux, and we gave that sum's delta function a Gaussian's standard deviation of 0.53 meV, which is four spacings of the lower half of the modes. The modes have Bose–Einstein statistics, and the structure is frozen at every temperature. Anharmonicity, the long free paths of sound waves, any electrons' heat and a film's interfaces are left out.", "known_error": "It usually reads low, and it failed its check on changes. For about 35 chalcogenide glasses and films at room temperature, it gave a median of about 0.75 of the measured value, and 0.6 to 1.15 for eight in ten. Most bulk selenides read about 0.7, as did Ge₂Sb₂Te₅, the best-measured film, while one laboratory's films and two Te-rich glasses mostly read high. It followed the changes among bulk Ge–Ga–Se glasses, but among like tellurides it did worse than assuming none. Other temperatures are unchecked, and many such glasses soften or crystallise below 600 K.", "at_300_k_w_per_m_k": 0.154, "along_x_y_and_z_at_300_k_w_per_m_k": [0.15, 0.129, 0.182], "by_temperature_w_per_m_k": {"100 K": 0.122, "150 K": 0.136, "200 K": 0.145, "250 K": 0.15, "300 K": 0.154, "400 K": 0.158, "500 K": 0.16, "600 K": 0.161}}, "dielectric_response": {"method": "Perturbation theory in r²SCAN+rVV10 by our DFT code, on one shifted k-point, with the ions' part from the harmonic modes at Γ. One soft mode can dominate that part in a cell.", "known_error": "These weren't checked against measurements, and defect levels in a quenched cell's gap can inflate them. In 99 chalcogenide cells the electronic constant was a median 6% above that of a method in VASP, and the static one 9%.", "electronic_dielectric_constant": 5.31, "static_dielectric_constant": 6.71, "mean_born_charges_e": {"Se": -1.19, "Si": 1.71, "Te": -0.83}}, "run_times": ["r²SCAN+rVV10 relaxation, perturbation theory with a field and Allen–Feldman sums in our DFT code (100 atoms): 842 s on 16 vCPUs (AMD EPYC)."]}